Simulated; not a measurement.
{"formula": "BiSe2", "space_group": "C2/m", "property": "point defect", "of": {"defect": "Cl on Se's site", "site": ["Se", "4i", 0.3126, 0, 0.3795]}, "method": {"name": "r²SCAN+rVV10 supercell at one k-point, searched from several starting structures in PBEsol, corrected for its size, and set against HSE06's band edges", "program": "VASP 6.6.1, with our DFT code for the band edges and the permittivity, and pydefect 0.10.1 for the correction"}, "notes": ["Only the nearest neighbours are listed, so longer bonds may be left out.", "The remaining notes are on the crystal's structure and ground state.", "A crystal with this formula and space group has been made, but this one began from another, predicted structure, and needn't have the same arrangement of atoms.", "The ground state's two gaps alone don't show whether spin–orbit coupling has inverted the bands.", "Without spin–orbit coupling, the gap in r²SCAN+rVV10 of a compound of Pb, Bi or Po can be far wider than the real one, as it is in PbTe and Bi₂Te₃.", "With spin–orbit coupling a gap in r²SCAN+rVV10 is usually too narrow, unless the bands are inverted, so it needn't be nearer the real one than the gap without."], "caution": "Some of these results are doubtful; see the notes after them.", "structure": {"cell": {"a": 10.944, "b": 4.174, "c": 9.276, "beta": 127.7}, "sites": [["Bi", "4i", 0.0419, 0, 0.3251], ["Se", "4i", 0.3126, 0, 0.3795], ["Se", "4i", 0.4181, 0, 0.0426]], "relaxed_in": "r²SCAN+rVV10", "starting_structure": "a calculated one from the Alexandria database"}, "values": {"host_band_gap_eV": 0.79, "stable_charges": [1, 0], "transition_levels": [{"charges": "+1/0", "above_valence_band_eV": 0.79, "below_conduction_band_eV": 0.0, "kind": "shallow donor"}], "formation_energy_with_fermi_level_at_valence_band_top_eV": {"+1": -0.24, "0": 0.54}, "formation_energy_with_fermi_level_in_mid_gap_eV": 0.15, "growth_for_these_energies": {"favours_the_defect": "most", "chemical_potentials_from_elements_at_0_K_eV": {"Cl": -1.36, "Se": 0.0}, "in_equilibrium_with": ["the phases into which the crystal would decompose, in its place", "elemental Se", "solid Bi₂Se₃ from the Materials Project", "solid BiSeCl from the Materials Project"]}}, "ground_state": {"method": "r²SCAN+rVV10", "program": "our DFT code", "energy_above_hull_meV_per_atom": 41, "magnetic_order": "none"}, "notes_on_the_results": {"notes": ["Charges from +1 to −1 were calculated, in a supercell of 48 atoms whose images lie 10.9 Å apart. There, at one mean-value k-point, away from Γ, VASP relaxed twelve defect structures with PBEsol, and then, with r²SCAN+rVV10, the best at each charge that the defect held. A relaxation stops, often at its first step in the second functional, once it is predicted to gain under 4 meV more in the first or 8 meV in the second, and that gain is counted. One that runs out of steps may have up to 50 meV left. The size correction (after Kumagai and Oba) uses a static permittivity of 16 to 101 by axis, from our DFT code's perturbation theory with r²SCAN. That functional gives this crystal a direct gap of only 0.54 eV, so the permittivity is a rough one, from a coarse k-mesh that avoids the points of high symmetry. Of two sites it is on the one that is lowest at a charge of +1, by 0.85 eV in PBEsol. Its other charges were started only there, and on another site its levels may differ.", "Aligned by the mean electrostatic potential, HSE06's valence-band top lies 0.18 eV below r²SCAN+rVV10's, and its conduction-band bottom 0.11 eV above r²SCAN+rVV10's, whose gap is 0.50 eV with the supercell's settings. These values leave out spin–orbit coupling, which narrows the ground state's gap by 0.36 eV. Unless it is said below, a deep level stays put while those edges move, so its depth changes by that edge's shift.", "The level (+1/0) is shallow: no deeper state of its electron was found by a search that began in PBEsol, and a hydrogen-like model with a calculated band mass of 0.18 free-electron masses binds it by under 0.01 eV.", "At a charge of +1, it has 3 Bi at 2.66 to 3.23 Å and 1 Se at 3.38 Å, where Se had 3 Bi at 2.68 to 3.01 Å and 1 Se at 3.26 Å.", "These energies put the crystal 41 meV per atom above its competing phases of other formulas, so it is taken as level with them, which narrows the chemical potentials' range or fixes them.", "With the Fermi level at the valence-band top, the formation energy is 1.61 eV at a charge of −1. By these runs that charge is never stable, and in a larger cell the defect may not keep it.", "Cl₂ is taken as no richer than at 1000 K and 1 bar, and all else is at 0 K. With the Fermi level less than 0.24 eV above the valence-band top its energy is below zero, so it would form until it had pushed the Fermi level back.", "The remaining notes are on the crystal's structure and ground state.", "Another structure of this formula, one from the Materials Project in space group C2/m too but with its atoms arranged differently, lies 26 meV per atom below the crystal."], "on_the_method": {"known_error": "Twenty donors' levels were 0.15 eV from measured ones on average, but the seven deeper than 0.1 eV were 0.4 off and the worst 1.4; formation energies were 0.5 eV off for Schottky and Frenkel pairs, nearly all in halides, and a like calculation of neutral oxygen vacancies was 0.8 eV off."}}, "run_times": {"this_property": ["Our DFT code, r²SCAN single point, 2 runs (6 atoms): 7 s (72 k-points) and 15 s (240 k-points) on 4 vCPUs (AMD EPYC).", "Our DFT code, r²SCAN single point with band energies (6 atoms, 160 k-points, bands at 226 k-points): 12 s on 16 vCPUs (AMD EPYC).", "Our DFT code, r²SCAN single point with band energies, 2 runs (6 atoms, 160 k-points): 14 s (bands at 60 k-points) and 18 s (bands at 101 k-points) on 4 vCPUs (AMD EPYC).", "Our DFT code, HSE06 single point with band energies (6 atoms, 108 k-points, bands at 9 k-points): 2.4 min on 16 vCPUs (Intel Xeon).", "Our DFT code, r²SCAN single point with band energies (6 atoms, 135 k-points, bands at 4 k-points): 14 s on 4 vCPUs (Intel Xeon).", "Our DFT code, r²SCAN DFPT permittivity and Born charges with their ground state (6 atoms, 60 k-points): 2.0 min on 16 vCPUs (Intel Xeon).", "Our DFT code, r²SCAN DFPT Γ-point phonons with their ground state (6 atoms, 60 k-points): 3.4 min on 16 vCPUs (Intel Xeon).", "pydefect, finite-size charge corrections, 14 runs: 2 to 4 s each on 4 vCPUs (Intel Xeon), summing to 38 s.", "Its runs, timed or not, include those on the perfect crystal, and any on an element, but not those behind its hull of competing phases."]}}